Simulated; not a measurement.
{"formula": "Sc2CoGa8", "space_group": "P4/mmm", "property": "electric field gradients and quadrupole couplings", "method": {"name": "r²SCAN", "program": "dft", "known_error": "In our tests on 74 crystals, 83 quadrupole couplings of various elements lay typically 10% from the measured ones, and within 25% four times in five, though small ones can be far off."}, "notes": ["The gradients are for atoms at rest. Vzz is the tensor's principal value of largest size. A coupling is the size of eQVzz/h, for the isotope's tabulated quadrupole moment Q (Stone, IAEA, INDC(NDS)-0833, 2021). A site's number counts its element's sites in the structure's order."], "caution": "Some of these results are doubtful; see the notes after them.", "values": {"sites": {"Sc": {"Vzz_1e21_V_per_m2": -0.26, "asymmetry": 0.0, "isotope": "45Sc", "quadrupole_coupling_size_MHz": 1.4, "highest_NQR_line_MHz": 0.299}, "Co": {"Vzz_1e21_V_per_m2": 0.54, "asymmetry": 0.0, "isotope": "59Co", "quadrupole_coupling_size_MHz": 5.53, "highest_NQR_line_MHz": 1.19}, "Ga1": {"Vzz_1e21_V_per_m2": 6.89, "asymmetry": 0.21, "Vzz_axis": "at right angles to c", "isotope": "69Ga", "quadrupole_coupling_size_MHz": 28.5, "highest_NQR_line_MHz": 14.3}, "Ga2": {"Vzz_1e21_V_per_m2": 5.54, "asymmetry": 0.0, "Vzz_axis": "along c", "isotope": "69Ga", "quadrupole_coupling_size_MHz": 22.9, "highest_NQR_line_MHz": 11.4}, "Ga3": {"Vzz_1e21_V_per_m2": 11.7, "asymmetry": 0.54, "Vzz_axis": "at right angles to c", "isotope": "69Ga", "quadrupole_coupling_size_MHz": 48.2, "highest_NQR_line_MHz": 25.3}}}, "structure": {"cell": {"a": 4.086, "c": 10.644}, "sites": [["Sc", "2g", 0, 0, 0.3089], ["Co", "1a", 0, 0, 0], ["Ga", "2e", 0, 0.5, 0.5], ["Ga", "2h", 0.5, 0.5, 0.3054], ["Ga", "4i", 0, 0.5, 0.1214]], "relaxed_in": "r²SCAN", "starting_structure": "a calculated one from the Materials Project"}, "ground_state": {"method": "r²SCAN", "program": "dft", "energy_above_hull_meV_per_atom": 0, "magnetic_order": "none"}, "notes_on_the_results": {"notes": ["By Löwdin's projections, Ga1's p orbital along the axis of Vzz holds 0.59 electrons, and the two across it 0.76 each on average; Ga2's p orbital along the axis of Vzz holds 0.64 electrons, and the two across it 0.77 each on average; Ga3's p orbital along the axis of Vzz holds 0.56 electrons, and the two across it 0.79 each on average. These counts move charge from anions to cations, so they compare only between sites with like neighbours, and to about 0.03 electron. In our tests such counts followed large changes of a gradient, but not always those of about 10%.", "At Sc and Co, a coarser mesh of k-points may change the gradient by up to a quarter, or by 0.04 × 10²¹ V/m² where it is small."]}, "run_times": {"this_property": ["r²SCAN single point with electric field gradients (11 atoms, 1,024 k-points): 13 s on 16 vCPUs (AMD EPYC).", "r²SCAN single point with electric field gradients (11 atoms, 486 k-points): 16 s on 4 vCPUs (AMD EPYC).", "r²SCAN single point (11 atoms, 486 k-points): 35 s on 4 vCPUs (AMD EPYC).", "Together these used 6.9 vCPU-minutes."]}}